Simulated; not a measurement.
{"formula": "KMnBi", "space_group": "P4/nmm", "property": "band gap and magnetic moments under pressure", "method": {"name": "r²SCAN+rVV10, from cells of slightly less and more volume with the shape and atoms relaxed, at 0 K", "program": "dft", "known_error": "In our tests of r²SCAN on nine mostly stiff crystals without moments, the gap's dE/d ln V was on average 1.0 eV from the measured one and its dE/dP 7 meV per GPa, though a soft crystal's error per GPa can be many times that, and those tests say nothing of a magnet's slopes."}, "notes": ["The remaining notes are on the crystal's structure and ground state.", "The ground state's two gaps alone don't show whether spin–orbit coupling has inverted the bands.", "Without spin–orbit coupling, the gap in r²SCAN+rVV10 of a compound of Pb, Bi or Po can be far wider than the real one, as it is in PbTe and Bi₂Te₃.", "With spin–orbit coupling a gap in r²SCAN+rVV10 is usually too narrow, unless the bands are inverted, so it needn't be nearer the real one than the gap without.", "r²SCAN+rVV10 can choose the wrong magnetic order, or give one to a crystal that really has none."], "caution": "Some of these results are doubtful; see the notes after them.", "values": {"gap_slope_with_pressure_meV_per_GPa": 87.2, "gap_slope_with_log_volume_eV": -2.21, "least_direct_gap_slope_with_log_volume_eV": -2.26, "log_moment_slope_with_log_volume": 0.14, "hydrostatic_bulk_modulus_GPa": 25.3}, "structure": {"origin_choice": 2, "cell": {"a": 4.718, "c": 8.254}, "sites": [["K", "2c", 0.25, 0.25, 0.346], ["Mn", "2a", 0.75, 0.25, 0], ["Bi", "2c", 0.25, 0.25, 0.8011]], "relaxed_in": "r²SCAN+rVV10", "starting_structure": "a calculated one from the Materials Project"}, "ground_state": {"method": "r²SCAN+rVV10", "program": "dft", "energy_above_hull_meV_per_atom": 0, "band_gap_eV": 0.93, "band_gap_with_spin_orbit_eV": 0.64, "magnetic_order": "antiferromagnetic"}, "notes_on_the_results": {"notes": ["With 2% less and more volume (steps of 0.02 in ln V), and the shape and atoms relaxed, in the same magnetic order, the pressure changes by +0.53 and −0.48 GPa, which is a bulk modulus of 25.3 GPa. Each 1% of volume changes a by 0.28% and c by 0.43%.", "The r²SCAN+rVV10 gap changes by +43 meV when squeezed and by −46 meV when stretched, so dE/d ln V is −2.21 eV and dE/dP is 87.2 meV per GPa.", "The least direct gap changes by +44 meV when squeezed and by −46 meV when stretched, so its dE/d ln V is −2.26 eV and its dE/dP is 89.5 meV per GPa.", "The integral of the spin density's size, which is 1.59 μB per atom, changes by −0.29% when squeezed and by +0.27% when stretched, so d ln m/d ln V is 0.14.", "Spin–orbit coupling may invert the bands, and these values, which leave it out, could then be far off."]}, "run_times": {"this_property": ["r²SCAN+rVV10 relaxation in a fixed cell, 7 runs (6 atoms, 192 k-points, spin-polarised): from 10 s (2 steps) to 16 s (4 steps) on 16 vCPUs (AMD EPYC), summing to 79 s.", "r²SCAN+rVV10 single point with band energies, 3 runs (6 atoms, 192 k-points, spin-polarised): from 19 s (bands at 35 k-points) to 22 s (bands at 34 k-points) on 4 vCPUs (AMD EPYC), summing to 62 s.", "Together these used 25 vCPU-minutes."]}}